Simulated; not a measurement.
{"formula": "Rh2IrPt6", "space_group": "P-1", "property": "Bader charges", "method": {"name": "r²SCAN, with Bader's analysis of the density", "program": "our DFT code", "known_error": "In our tests on over 100 crystals, our DFT code's and VASP's mean charges of an element differed by 0.01 e in the median, and by about 0.3 e at most, in perchlorates, where our DFT code's match a calculation with all the electrons."}, "notes": ["A Bader charge is not an oxidation state: in a salt it's usually smaller, and in an alloy it also counts how the atoms share the space.", "Our own script averages the atoms' charges, and gives any maximum of the density on a bond between two like atoms of a non-metal or metalloid to those atoms.", "Electrons between the atoms, as in an electride, count as an atom's unless the density has a maximum there.", "The values leave out spin–orbit coupling.", "The remaining notes are on the crystal's structure and ground state.", "The magnetic orders were compared without spin–orbit coupling, which is strong on Rh, and can change which is lowest.", "r²SCAN can give a metal moments that are too large, or that the real one lacks, and can choose the wrong order."], "values": {"mean_charges_e": {"Rh": 0.27, "Ir": 0.13, "Pt": -0.11}, "mean_basin_volumes_Å3": {"Rh": 13.4, "Ir": 14.9, "Pt": 15.4}}, "structure": {"cell": {"a": 4.787, "b": 4.783, "c": 6.172, "alpha": 75.05, "beta": 82.6, "gamma": 80.37}, "sites": [["Rh", "2i", 0.3323, 0.6668, 0.3335], ["Ir", "1a", 0, 0, 0], ["Pt", "2i", 0.1106, 0.5545, 0.7776], ["Pt", "2i", 0.221, 0.1133, 0.5588], ["Pt", "2i", 0.4454, 0.2187, 0.1109]], "relaxed_in": "r²SCAN", "starting_structure": "a calculated one from the Alexandria database"}, "ground_state": {"method": "r²SCAN", "program": "our DFT code", "energy_above_hull_meV_per_atom": 34, "magnetic_order": "ferromagnetic"}, "run_times": {"this_property": ["Our DFT code, r²SCAN single point with Bader charges (9 atoms, 840 k-points, spin-polarised): 66 s on 16 vCPUs (AMD EPYC)."]}}